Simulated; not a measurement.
{"formula": "NaMgInBr6", "space_group": "P-31c", "property": "band gap", "method": {"name": "HSE06, without phonons or spin–orbit coupling, but for the values that name the coupling", "program": "dft", "known_error": "In our tests on 31 oxides and halides of Zn, Cd, Ga, In, Ge, Sn or Sb, HSE06's gap was nearly always narrower than the measured one, by 0.55 eV on average."}, "structure": {"cell": {"a": 6.804, "c": 12.859}, "sites": [["Na", "2b", 0, 0, 0], ["Mg", "2c", "1/3", "2/3", 0.25], ["In", "2d", "2/3", "1/3", 0.25], ["Br", "12i", 0.0023, 0.3574, 0.1309]], "relaxed_in": "r²SCAN+rVV10", "starting_structure": "a calculated one from the Alexandria database"}, "values": {"band_gap_eV": 3.87, "gap_type": "direct", "valence_top_at": "Γ", "conduction_bottom_at": "Γ", "least_direct_gap_eV": 3.87, "band_gap_with_spin_orbit_eV": 3.79}, "ground_state": {"method": "r²SCAN+rVV10", "program": "dft", "energy_above_hull_meV_per_atom": 10, "band_gap_eV": 3.21, "magnetic_order": "none"}, "notes_on_the_results": {"notes": ["The valence bands are as high at M, to within 0.01 eV.", "The gap with spin–orbit coupling is HSE06's, less the 0.08 eV that the coupling takes from the gap in r²SCAN on this structure."]}, "run_times": {"this_property": ["HSE06 single point with band energies (18 atoms, 12 k-points, bands at 4 k-points): 14 s on 16 vCPUs (AMD EPYC).", "r²SCAN single point, 2 runs (18 atoms): 18 s (32 k-points) and 19 s (75 k-points) on 4 vCPUs (Intel Xeon).", "r²SCAN single point with band energies (18 atoms, 32 k-points, bands at 25 k-points): 4 s on 16 vCPUs (AMD EPYC).", "r²SCAN single point with band energies (18 atoms, 32 k-points, bands at 9 k-points): 19 s on 4 vCPUs (Intel Xeon).", "r²SCAN+SOC single point with band energies (18 atoms, 32 k-points, with a search for the band edges over many further k-points): 20 s on 16 vCPUs (Intel Xeon).", "Together these used 14 vCPU-minutes.", "Of these, the runs added for a study of the band edges with spin–orbit coupling (methods run: r²SCAN, r²SCAN+SOC) used 10 vCPU-minutes.", "A calculation may also rest on runs that weren't added for it."]}}